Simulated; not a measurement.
{"subject": "Segregation of H as an interstitial, at charge +1, to the Σ3 (112)[1-10] symmetric tilt boundary of Si (diamond)", "series": ["Guests as interstitials at the Σ3 (112)[1-10] symmetric tilt boundary of Si (diamond), in which the guest or its charge changes", "H as an interstitial, at charge +1, at the grain boundaries of Si (diamond), in which the boundary changes"], "method": "Plane-wave PAW r²SCAN, at a cutoff of 510 eV, with no spin–orbit coupling, zero-point energy or entropy. The periodic cell has 224 sites and one guest for every 1.45 nm² of the boundary, 10.2 Å from its images. Its size is fixed, and its second boundary is 15.9 Å away. The learned potential PET-MAD proposed forms at the boundary from 104 starts, and another from 300 more. r²SCAN relaxed 26 of those forms, mostly the likeliest to be lowest, and then 9 distortions of its lowest. The perfect crystal, in a cell of 216 sites, was searched likewise. Throughout, the perfect crystal included, the guest is an added atom. It may prefer another sort of site, which isn't compared here. The boundary has more symmetry than the whole cell, so some of the forms that were relaxed may be near copies. Only the lowest of any that match is listed. A guest beside a vacancy wasn't tried, and a large one may lie lower there. Relaxations ran to 0.015 eV/Å, looser than the program's default, on 3 k-points with a Gaussian smearing of 0.01 eV. Each energy is a single point, with a search for lower electronic states, extrapolated to no smearing. The other cells' meshes are about as dense. The other methods are such single points on r²SCAN's lowest structures, scaled to their own volume of Si: HSE06 (480 eV, lengths × 0.999), DD-PBE0 (480 eV, lengths × 1.0024) and PBEsol (480 eV, lengths × 0.9978). DD-PBE0 is the dielectric-dependent hybrid, with 8.5% of exact exchange, from r²SCAN's ε∞ of the crystal. The hybrids' search is the program's lighter one, without its test of stability. The cell's charge is fixed, on a uniform background. No energy or level is corrected for its images, whose effect only partly cancels between sites, and the boundary has no space charge of its own. Levels are one-electron energies, averaged over the k-points and counted from the perfect crystal's valence edge in the same method. Up to four near the gap are listed, if they lie in it or have a fifth of their weight near the guest. Neighbours are an element's atoms up to 1.25 times as far as its nearest. A Bader charge is left out where the program warned that the basins are ill-defined. A segregation energy is a form's energy less that of the guest's lowest form in the perfect crystal, so a negative one means that the boundary binds it. For that, the perfect crystal's form was copied to places in the middle of a grain of the same cell and relaxed there, and their mean is the zero. The other methods take one copy, and are corrected by how far that lies from the mean in r²SCAN. Whether the guest would dissolve or precipitate isn't tested.", "known_errors": "In our tests on 11 cases in semiconductors, twice the area moved the lowest segregation energy by 0.02 eV on average (5% of the mean size, and at most 0.15 eV). Harder searches on other potentials found a form over 0.05 eV lower, in the bulk or at the boundary, in none of 20 random cases.", "lab_check": "Too few measurements could be compared to pass or fail our segregation energies in semiconductors. The mean error of r²SCAN was 0.62 eV for 3 enthalpies in polycrystalline Si (52% of their size, with all of ours too weakly bound). The median of three of our higher-energy boundaries stood for a polycrystal.", "clean_boundary": {"method": "r²SCAN", "crystal": "diamond", "sigma": 3, "disorientation_deg": 60.0, "energy_J_m2": 0.426, "excess_volume_A": 0.39, "work_of_separation_J_m2": 2.94, "roomiest_hole_radius_A": 3.09, "roomiest_hole_radius_in_the_bulk_A": 2.36, "repeat_in_coincidence_cells": 2, "found_by": "A search of 14,208 trials on interatomic potentials, ranked by the learned PET-MAD, varied the grains' slide, the boundary's number of atoms and its repeat, at the crystal's composition. r²SCAN relaxed the lowest candidates, and this is the lowest of those that ended soundly, or the simplest that ties with it.", "potential's_drop_across_each_grain_of_this_cell_V": 0.13}, "gap_of_the_perfect_crystal_eV": {"r²SCAN": 0.77, "HSE06": 1.14, "DD-PBE0": 0.99, "PBEsol": 0.47}, "in_the_perfect_crystal": [{"form": "interstitial", "r²SCAN": {"nearest_site_of_the_clean_cell_A": 1.18, "guest_to_neighbours_A": {"Si": [1.58, 1.58]}, "guest_Voronoi_volume_A3": 18.4, "largest_move_of_the_host_A": 0.41, "guest_Bader_charge_e": -0.77, "levels": [{"eV": 0.74, "filling": 0.0, "share_on_the_guest": 0.07, "share_within_3.2_A": 0.39}]}}], "in_a_grains_middle": [{"form": "interstitial", "r²SCAN": {"nearest_site_of_the_clean_cell_A": 1.2, "guest_to_neighbours_A": {"Si": [1.59, 1.59]}, "guest_Voronoi_volume_A3": 18.1, "largest_move_of_the_host_A": 0.39, "levels": [{"eV": 0.68, "filling": 0.0, "share_on_the_guest": 0.07, "share_within_3.2_A": 0.45}], "copies_from_their_mean_eV": [-0.05, -0.01, 0.0, 0.01, 0.02, 0.02]}, "HSE06": {"levels": [{"eV": 1.07, "filling": 0.0, "share_on_the_guest": 0.07, "share_within_3.2_A": 0.42}]}}], "at_the_boundary": [{"form": "interstitial, 1.7 Å from the plane", "r²SCAN": {"nearest_site_of_the_clean_cell_A": 1.23, "guest_to_neighbours_A": {"Si": [1.65, 1.65]}, "guest_Voronoi_volume_A3": 17.3, "largest_move_of_the_host_A": 0.43, "guest_Bader_charge_e": -0.7, "levels": [{"eV": 0.53, "filling": 0.0, "share_on_the_guest": 0.1, "share_within_3.2_A": 0.59}], "segregation_energy_eV": -0.46}, "HSE06": {"levels": [{"eV": 0.94, "filling": 0.0, "share_on_the_guest": 0.1, "share_within_3.2_A": 0.59}]}}, {"form": "interstitial, 2.0 Å from the plane", "r²SCAN": {"nearest_site_of_the_clean_cell_A": 1.23, "guest_to_neighbours_A": {"Si": [1.66, 1.66]}, "guest_Voronoi_volume_A3": 17.7, "largest_move_of_the_host_A": 0.43, "guest_Bader_charge_e": -0.69, "levels": [{"eV": 0.48, "filling": 0.0, "share_on_the_guest": 0.11, "share_within_3.2_A": 0.62}], "segregation_energy_eV": -0.45}}, {"form": "interstitial, 2.9 Å from the plane", "r²SCAN": {"nearest_site_of_the_clean_cell_A": 1.27, "guest_to_neighbours_A": {"Si": [1.65, 1.66]}, "guest_Voronoi_volume_A3": 22.3, "largest_move_of_the_host_A": 0.39, "guest_Bader_charge_e": -0.72, "levels": [{"eV": 0.56, "filling": 0.0, "share_on_the_guest": 0.1, "share_within_3.2_A": 0.49}], "segregation_energy_eV": -0.3}}, {"form": "interstitial, 2.0 Å from the plane", "r²SCAN": {"nearest_site_of_the_clean_cell_A": 1.37, "guest_to_neighbours_A": {"Si": [1.62, 1.63]}, "guest_Voronoi_volume_A3": 18.5, "largest_move_of_the_host_A": 0.27, "guest_Bader_charge_e": -0.77, "levels": [], "segregation_energy_eV": -0.26}}, {"form": "interstitial, 1.0 Å from the plane", "r²SCAN": {"nearest_site_of_the_clean_cell_A": 1.31, "guest_to_neighbours_A": {"Si": [1.62, 1.63]}, "guest_Voronoi_volume_A3": 20.1, "largest_move_of_the_host_A": 0.32, "guest_Bader_charge_e": -0.75, "levels": [{"eV": 0.79, "filling": 0.0, "share_on_the_guest": 0.07, "share_within_3.2_A": 0.41}], "segregation_energy_eV": -0.25}}], "lowest_form": {"segregation_energy_eV": {"r²SCAN": -0.46, "HSE06": -0.41, "DD-PBE0": -0.4, "PBEsol": -0.39}, "agreement": "The methods agree on the sign. In r²SCAN, HSE06, DD-PBE0 and PBEsol the boundary binds the guest. They span 0.07 eV, or 15% of the largest."}, "structure": {"about": "The lowest form at the boundary, relaxed in r²SCAN, in Å, from the guest outwards. The boundary is normal to z.", "cell": [[11.549, 9.43, 0.0], [-3.85, 9.43, 0.0], [0.0, 0.0, 31.896]], "atoms": "H 0.00 0.00 0.00; Si -1.65 -0.04 0.07; Si 1.65 -0.04 0.06; Si -1.87 -1.69 -1.63; Si 1.92 2.31 0.00; Si 1.86 -1.70 -1.63; Si -1.91 2.31 0.00; Si 1.91 -0.87 2.24; Si -1.89 -0.85 2.26; Si -0.01 -3.09 -1.14; Si 0.01 3.16 1.11; Si 0.02 -0.01 3.38; Si 1.23 -0.70 -3.71; Si -1.24 -0.70 -3.72; Si 0.01 2.35 3.33; Si -0.01 -4.01 1.04; Si 1.90 3.19 -2.17; Si -1.89 3.21 -2.16; Si -1.92 -3.20 2.17; Si 1.92 -3.22 2.15; Si -1.85 1.59 -3.91; Si 1.86 1.58 -3.91; Si -3.88 -2.91 -1.23; Si 3.88 -2.91 -1.23; Si 3.89 3.03 1.09; Si -3.89 3.03 1.09; Si 3.88 -0.05 3.28; Si -3.89 -0.05 3.28; Si 0.01 4.57 -2.57; Si -3.86 -3.85 1.00; Si -0.01 -4.96 -2.55; Si 3.85 2.30 3.32; Si -3.85 2.31 3.33; Si 0.02 5.55 0.99; Si 0.00 2.34 -5.13; Si 0.03 -0.82 5.59; Si -1.93 3.10 4.43; Si 1.94 3.11 4.45; Si 1.93 -3.98 4.37; Si -1.92 -3.97 4.39; Si 5.85 2.26 0.01; Si -5.86 -0.83 2.20; Si -5.89 -1.66 -1.59; Si 5.86 -0.84 2.22; Si 0.01 -3.18 5.47; Si 1.86 -1.62 -5.85; Si -1.85 -1.62 -5.88; Si 3.86 4.44 -2.56; Si -6.47 -0.03 0.06; Si 6.47 -0.04 0.07; Si -3.85 2.17 -5.02; Si 3.86 2.16 -5.03; Si -3.86 -4.86 -2.57; Si 3.86 5.42 1.03; Si 0.01 4.66 -4.92; Si 3.84 -0.84 5.53; Si -3.88 -0.83 5.53; Si 1.95 6.23 2.16; Si -1.97 -6.23 -2.14; Si -1.94 -0.03 6.63; Si 0.00 -4.90 -4.89; Si -5.79 -3.18 2.16; Si 5.82 3.17 -2.15; Si 1.95 -0.02 6.73; Si 0.02 -0.88 -7.12; Si 5.85 1.58 -3.91; Si 1.93 5.46 4.38; Si -1.92 2.31 6.65; Si 1.93 2.33 6.67; Si 1.90 -3.98 -5.93; Si -1.89 -3.98 -5.94; Si 0.00 1.46 -7.26; Si -3.85 -6.23 1.12; Si -3.86 -3.19 5.48; Si -2.00 -7.16 0.00; Si -6.46 -0.70 -3.70; Si 3.85 6.31 -1.17; Si 6.47 -0.71 -3.71; Si 3.86 4.52 -4.89; Si -3.85 -4.77 -4.91; Si 5.77 3.11 4.44; Si -1.92 -6.32 4.45; Si 3.85 -0.91 -6.97; Si -3.86 -0.90 -6.96; Si 2.04 7.77 -1.59; Si -5.78 -3.97 4.36; Si 1.96 5.45 -5.94; Si 0.00 6.23 5.47; Si -3.85 1.43 -7.21; Si 3.85 1.42 -7.21; Si -0.01 3.08 7.79; Si -7.69 -0.02 3.43; Si -5.84 -1.62 -5.84; Si 0.02 -3.98 7.68; Si -3.85 -7.08 3.33; Si 5.76 -0.03 6.65; Si -1.94 2.27 -8.28; Si 1.94 2.28 -8.28; Si -5.76 -0.02 6.75; Si -2.00 -7.84 -3.90; Si -1.93 -0.82 8.84; Si 5.77 2.32 6.66; Si 3.86 6.25 5.48; Si -5.80 -3.98 -5.93; Si -3.84 3.09 7.79; Si 3.86 3.09 7.80; Si 1.93 -0.79 8.99; Si -0.01 5.45 7.68; Si -1.92 -3.17 8.70; Si -3.86 -3.98 7.68; Si 0.03 -1.67 -9.33; Si 1.93 -3.13 8.75; Si -3.85 -7.09 -5.13; Si -1.93 4.64 -8.17; Si 1.94 4.64 -8.18; Si -1.91 -4.78 -8.18; Si -1.92 -7.10 6.68; Si 2.01 7.81 -5.87; Si -0.07 -0.09 10.09; Si 3.83 -1.68 -9.23; Si 0.01 -4.02 -9.31; Si -3.87 -1.68 -9.23; Si 3.87 5.45 7.68; Si -0.03 2.28 10.03; Si 5.77 2.27 -8.28; Si -1.94 -0.89 -10.34; Si 5.76 -0.82 8.85; Si 1.95 -0.87 -10.45; Si -5.76 -0.79 9.01; Si 0.00 5.40 -9.29; Si -1.93 1.47 -10.48; Si -3.86 -6.35 7.79; Si 1.94 1.49 -10.49; Si -3.77 -0.08 10.11; Si -3.85 -4.03 -9.29; Si 3.92 -0.09 10.12; Si 1.93 6.26 8.70; Si -5.77 -3.12 8.75; Si -3.81 2.28 10.03; Si 3.87 8.61 5.63; Si 3.88 2.28 10.04; Si 5.77 4.64 -8.17; Si -1.91 -7.15 -8.28; Si 3.86 5.41 -9.31; Si -3.84 -7.97 -7.26; Si 1.93 3.06 11.05; Si -1.92 3.21 11.07; Si -1.92 -4.05 10.83; Si 1.93 -3.86 10.93; Si 3.87 8.55 -7.12; Si 0.00 2.26 -11.58; Si 5.76 -0.89 -10.34; Si -5.75 -0.87 -10.45; Si 5.77 1.47 -10.48; Si -5.76 1.49 -10.49; Si 1.93 5.38 10.83; Si -0.68 -1.00 12.26; Si -0.01 4.62 -11.52; Si -3.84 2.27 -11.60; Si 3.86 2.27 -11.60; Si 0.01 -4.81 -11.53; Si -0.07 -3.29 12.05; Si -3.15 -1.00 12.26; Si 3.88 7.76 -9.33; Si -1.94 -1.69 -12.54; Si 5.78 3.21 11.07; Si -1.92 -6.37 11.05; Si -3.88 -7.15 10.03; Si -5.77 -3.86 10.94; Si 1.94 -1.65 -12.71; Si 3.86 4.62 -11.53; Si -3.77 -3.29 12.05; Si -3.86 -4.81 -11.52; Si 4.54 -1.00 12.26; Si 1.93 -4.00 -12.64; Si -1.93 -4.06 -12.63; Si 0.08 6.14 12.06; Si -0.08 -0.87 -13.73; Si 1.92 5.37 -12.63; Si -0.02 1.48 -13.79; Si 1.93 3.14 13.40; Si -1.92 3.29 13.41; Si 3.77 6.14 12.06; Si -5.76 -1.65 -12.71; Si -3.85 -7.17 -11.58; Si 3.78 9.34 10.10; Si -3.77 -0.87 -13.75; Si 3.93 -0.87 -13.75; Si -0.10 -0.04 14.37; Si -3.82 1.48 -13.81; Si 3.88 1.48 -13.80; Si -5.77 -4.00 -12.64; Si 0.05 4.54 13.81; Si -0.04 -4.89 13.81; Si -3.74 -0.03 14.37; Si 1.91 7.74 -12.54; Si 1.93 1.18 14.73; Si 3.96 -0.03 14.37; Si -1.92 -6.29 13.40; Si -1.92 1.42 14.78; Si 5.78 3.29 13.41; Si 3.81 4.54 13.81; Si -3.80 -4.89 13.81; Si 3.16 8.43 12.26; Si 1.93 2.14 -14.94; Si -1.92 2.33 -14.92; Si 1.93 4.52 -14.84; Si 1.93 -4.70 -14.88; Si -1.92 -4.91 -14.84; Si -5.77 1.18 14.72; Si 5.78 1.42 14.78; Si -0.69 -1.67 -15.89; Si 5.78 2.33 -14.92; Si 7.60 -0.04 14.37; Si -3.14 -1.67 -15.90; Si -3.87 -7.95 -13.79; Si -0.06 -3.96 -15.93; Si 3.77 8.56 -13.73; Si 4.55 -1.67 -15.89; Si -5.77 -4.70 -14.88; Si -1.92 -7.29 -14.95; Si 0.07 5.47 -15.94; Si -3.78 -3.96 -15.94; Si 3.79 5.47 -15.93; Si 3.16 7.76 -15.88"}, "run_times": ["relaxations with the learned potential PET-MAD, which propose the guest's sites, 2 runs (216 to 224 atoms): 277 to 297 s each on 16 vCPUs (AMD EPYC, Intel Xeon).", "r²SCAN relaxation, 13 runs (216 to 217 atoms): 120 to 794 s each on 8 vCPUs (AMD EPYC).", "drawing starts for a learned potential, 2 runs (216 to 224 atoms): 4 to 13 s each on 4 vCPUs (AMD EPYC).", "relaxations with a learned potential, and not DFT, 2 runs (217 to 225 atoms): 6 to 33 s each on one shared H100.", "r²SCAN relaxation, 25 runs (217 to 225 atoms): 92 to 1,170 s each on 16 vCPUs (AMD EPYC, AMD EPYC 9755, Intel Xeon, Intel Xeon 6975P-C, Intel Xeon Platinum 8259CL).", "r²SCAN single point, with a search for lower electronic states, in the DFT code, 8 runs (216 to 225 atoms): 274 to 660 s each on 16 vCPUs (AMD EPYC, AMD EPYC 9755, Intel Xeon).", "r²SCAN single point, with a search for lower electronic states, in the DFT code (217 atoms): 18 s on one H200.", "r²SCAN band edges of the perfect crystal (2 atoms): 3 s on 16 vCPUs (AMD EPYC).", "HSE06 stresses of the perfect crystal, for its lattice, in the DFT code (2 atoms): 7 s on 16 vCPUs (AMD EPYC).", "HSE06 single point, with a search for lower electronic states, in the DFT code, 3 runs (224 to 225 atoms): 43 to 52 s each on one H100.", "HSE06 band edges of the perfect crystal (2 atoms): 5 s on 16 vCPUs (AMD EPYC).", "r²SCAN electronic permittivity of the perfect crystal (2 atoms): 3 s on 16 vCPUs (AMD EPYC).", "DD-PBE0 stresses of the perfect crystal, for its lattice, in the DFT code (2 atoms): 12 s on 16 vCPUs (AMD EPYC).", "DD-PBE0 single point, with a search for lower electronic states, in the DFT code, 3 runs (224 to 225 atoms): 53 to 56 s each on one H100.", "DD-PBE0 band edges of the perfect crystal (2 atoms): 6 s on 16 vCPUs (AMD EPYC).", "PBEsol stresses of the perfect crystal, for its lattice, in the DFT code (2 atoms): 3 s on 16 vCPUs (AMD EPYC).", "PBEsol single point, with a search for lower electronic states, in the DFT code, 3 runs (224 to 225 atoms): 14 s each on one H100.", "PBEsol band edges of the perfect crystal (2 atoms): 3 s on 16 vCPUs (AMD EPYC).", "r²SCAN relaxation, 23 runs (224 to 225 atoms): 10 to 33 s each on one H100.", "r²SCAN single point, with a search for lower electronic states, in the DFT code, 6 runs (225 atoms): 19 to 23 s each on one H100."]}